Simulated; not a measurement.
{"reaction": "[Cu(iPr-fmd)]2 → 2 Cu(iPr-fmd)", "what": "Splitting the dimer of (N,N'-diisopropylformamidinato)copper, in the gas", "ligands": {"iPr-fmd": "N,N'-diisopropylformamidinato"}, "about": "Each species is calculated as one uncharged molecule in vacuum, in its lowest form found, whatever its form in a real solid, liquid or vapour. Molecules are chosen to fill series, and some have never been made.", "series": ["Splitting the dimer of M(iPr-fmd), in the gas", "Splitting the dimer of CuZ, in the gas"], "method": {"program": "The DFT code, in Gaussian basis sets, with all electrons and scalar relativity (X2C).", "structures": "Shapes, conformers and spins were searched with the learned potential OrbMol-v2. The lowest few of each spin were then relaxed in PBE0-D3(BJ), which also gave the harmonic vibrations. That used x2c-TZVPPall on C and H, and the energies' basis on other atoms.", "energies": "Single points on those structures, each with a search for lower electronic states, in x2c-TZVPPall (quadruple zeta from K on) with added diffuse functions, and with no counterpoise correction. Open shells are unrestricted, and so is a singlet where that lowers it. Each species has the spin that is lowest in ωB97M-V, which is the main method. ωB97M(2) is a double hybrid. Its second-order term can fail badly for a partly filled d shell, above all in the first row.", "thermal_terms": "An ideal gas at 1 bar, of rigid rotors with PBE0-D3(BJ)'s unscaled harmonic vibrations. The entropy of modes under about 100 cm⁻¹ is damped by Grimme's formula. Only one conformer counts, so entropies and free energies of floppy molecules are rough. All the methods share these terms, and the spin–orbit shift.", "charges_and_bond_orders": "Intrinsic charges and spin populations come from the DFT code's own form of intrinsic atomic orbitals, and bond orders are Wiberg–Mayer indices in similar orbitals.", "spin_orbit_coupling": "Only degenerate radicals' first-order lowering is counted, from their PBE0 orbitals, or for a free atom from the DFT code's built-in PBE atom."}, "check_against_measurements": "This reaction counts as unchecked, as the check had too few cases like it. On 20 measured enthalpies of splitting dimers (halides of Li, Na, K, Al, Ga, In, Sn and Fe, and Al2Me6), ωB97M-V is off by a mean of 5 kJ/mol (3.1%), and passes the marks that were set beforehand.", "check_of_the_search": "Of 139 random reactions that were searched again, with 2.5 times the effort and other random starts, 0 of 263 species and 2 of 32 saddles came out over 4 kJ/mol lower. The largest fall in a barrier was 41 kJ/mol (13%). The reaction enthalpies moved by a mean of 0.1 kJ/mol (0.04%). That leaves out 1 whose repeat hadn't ended.", "doubts": ["Some of these results are doubtful; see the notes after them."], "products_less_reactants": {"enthalpy_at_298_K_kJ_per_mol": {"ωB97M-V": 440.9, "PBE0-D3(BJ)": 458.4, "r²SCAN-D4": 506.4, "ωB97M(2)": 492.0}, "agreement": "The 4 values agree on its sign. They span 66 kJ/mol, or 15% of ωB97M-V's.", "its_parts_kJ_per_mol": {"ωB97M-V electronic energy": 452.9, "spin–orbit shift": 0.0, "PBE0-D3(BJ) zero-point energy": -14.2, "heating to 298 K": 2.2}, "PBE0-D3(BJ)_entropy_at_298_K_J_per_mol_K": 224, "ωB97M-V_Gibbs_energy_at_1_bar_kJ_per_mol": {"298 K": 374, "500 K": 328, "700 K": 284}, "D3(BJ)_dispersion's_part_of_PBE0's_value_kJ_per_mol": 35.3}, "ceilings_on_the_rate": {"method": "A rough ceiling, as no path was searched: the equilibrium constant, times the rate at which the two products would rejoin if every collision of hard spheres 5 Å across did so, and at most kT/h. A barrier to rejoining, a change of spin or the need to line up makes the real rate lower, perhaps by powers of ten. It's the forward rate alone, in the high-pressure limit, so a small molecule at a reactor's pressure can be far slower, and a surface far faster. The rates aren't checked against measurements, and an error of 10 kJ/mol changes one 8-fold at 300 °C. The methods share their entropies, whose error can be tenfold too, and isn't in the spread.", "200 °C": {"log10_of_the_rate_per_s": {"ωB97M-V": -27.6, "PBE0-D3(BJ)": -29.6, "r²SCAN-D4": -34.9, "ωB97M(2)": -33.3}, "spread_across_methods_in_powers_of_ten": 7.2, "in_ωB97M-V": {"set_by": "the products' parting", "ΔH_kJ_per_mol": 440, "log10_of_the_prefactor_of_exp(−ΔH/RT)_per_s": 20.9}}, "300 °C": {"log10_of_the_rate_per_s": {"ωB97M-V": -19.2, "PBE0-D3(BJ)": -20.8, "r²SCAN-D4": -25.1, "ωB97M(2)": -23.8}, "spread_across_methods_in_powers_of_ten": 6.0, "in_ωB97M-V": {"set_by": "the products' parting", "ΔH_kJ_per_mol": 438, "log10_of_the_prefactor_of_exp(−ΔH/RT)_per_s": 20.8}}, "400 °C": {"log10_of_the_rate_per_s": {"ωB97M-V": -13.3, "PBE0-D3(BJ)": -14.6, "r²SCAN-D4": -18.3, "ωB97M(2)": -17.2}, "spread_across_methods_in_powers_of_ten": 5.1, "in_ωB97M-V": {"set_by": "the products' parting", "ΔH_kJ_per_mol": 437, "log10_of_the_prefactor_of_exp(−ΔH/RT)_per_s": 20.7}}}, "species": [{"species": "[Cu(iPr-fmd)]2", "name": "(N,N'-diisopropylformamidinato)copper dimer", "formula": "C14H30Cu2N4", "spin": "singlet", "spins_tried": ["singlet", "quintet"], "starts_relaxed": {"by the learned potential": 102, "by DFT, until clearly higher": 2}, "in_PBE0-D3(BJ)": {"bonds_to_the_centre": [{"ligand": "iPr-fmd", "count": 2, "binds": "bridging", "distances_Å": {"Cu–N": [1.87, 1.871]}, "sum_of_those_bonds'_orders": 0.78, "ligand's_intrinsic_charge_e": -0.53}], "angles_degrees": {"N–Cu–N": [174]}, "distance_between_the_centres_Å": 2.529, "bond_order_between_the_centres": 0.07, "centre's_charge_e": {"intrinsic": 0.53, "Bader": 0.53}, "dipole_moment_D": 0.0, "highest_filled_level_eV": -5.12, "orbital_gap_eV": 4.91, "zero_point_energy_kJ_per_mol": 1143.3, "entropy_at_298_K_J_per_mol_K": 707, "strongest_harmonic_infrared_bands_[cm⁻¹,km/mol]": [[1414, 415], [1680, 1458], [3038, 306], [3113, 332], [3131, 198]], "atoms_Å": "Cu 0.000 0.000 0.000; C 2.005 -0.724 2.670; C 1.225 0.578 2.580; C -0.130 0.451 3.258; N 1.057 0.979 1.193; C 1.706 2.041 0.776; N 1.709 2.509 -0.451; C 2.437 3.740 -0.709; C 3.398 3.551 -1.871; C 1.473 4.885 -0.979; H 2.138 -1.034 3.709; H 2.988 -0.621 2.208; H 1.470 -1.519 2.143; H 1.797 1.358 3.102; H -0.728 -0.318 2.759; H -0.681 1.390 3.207; H -0.019 0.165 4.307; H 2.300 2.587 1.519; H 3.026 3.991 0.184; H 3.966 4.464 -2.065; H 4.098 2.739 -1.670; H 2.843 3.298 -2.779; H 0.856 4.657 -1.854; H 0.804 5.038 -0.131; H 2.010 5.817 -1.173; Cu 0.742 1.628 -1.788; C -3.050 -1.547 -0.194; C -1.862 -1.988 -1.037; C -1.076 -3.086 -0.340; N -0.997 -0.858 -1.331; C -0.960 -0.414 -2.566; N -0.278 0.623 -2.992; C -0.313 0.927 -4.413; C -0.746 2.368 -4.634; C 1.042 0.660 -5.050; H -3.708 -2.389 0.031; H -3.628 -0.779 -0.711; H -2.700 -1.123 0.751; H -2.245 -2.390 -1.985; H -0.678 -2.717 0.610; H -0.234 -3.411 -0.953; H -1.711 -3.949 -0.129; H -1.552 -0.961 -3.310; H -1.052 0.270 -4.892; H -0.792 2.606 -5.699; H -1.725 2.552 -4.191; H -0.031 3.050 -4.164; H 1.806 1.287 -4.581; H 1.336 -0.382 -4.915; H 1.027 0.883 -6.119"}}, {"species": "Cu(iPr-fmd)", "name": "(N,N'-diisopropylformamidinato)copper", "formula": "C7H15CuN2", "spin": "singlet", "spins_tried": ["singlet", "triplet"], "starts_relaxed": {"by the learned potential": 42, "by DFT, until clearly higher": 2}, "in_PBE0-D3(BJ)": {"bonds_to_the_centre": [{"ligand": "iPr-fmd", "count": 1, "binds": "by 2 of its 2 possible donor atoms", "distances_Å": {"Cu–N": [2.011, 2.012]}, "sum_of_those_bonds'_orders": 0.67, "ligand's_intrinsic_charge_e": -0.61}], "angles_degrees": {"N–Cu–N": [68]}, "centre's_charge_e": {"intrinsic": 0.61, "Bader": 0.58}, "dipole_moment_D": 0.61, "highest_filled_level_eV": -5.33, "orbital_gap_eV": 3.64, "zero_point_energy_kJ_per_mol": 564.6, "entropy_at_298_K_J_per_mol_K": 466, "strongest_harmonic_infrared_bands_[cm⁻¹,km/mol]": [[1366, 157], [1616, 923], [3040, 108], [3117, 133], [3128, 122]], "atoms_Å": "Cu 0.000 0.000 0.000; C -1.291 3.627 0.847; C -0.213 3.329 -0.184; C -0.746 3.522 -1.597; N 0.287 1.990 -0.015; C 1.548 1.739 0.250; N 1.917 0.484 0.372; C 3.272 0.106 0.677; C 3.843 -0.761 -0.436; C 3.333 -0.618 2.015; H -1.688 4.637 0.728; H -2.117 2.919 0.734; H -0.897 3.524 1.860; H 0.614 4.039 -0.030; H -1.136 4.533 -1.740; H 0.039 3.344 -2.334; H -1.555 2.813 -1.788; H 2.275 2.555 0.365; H 3.886 1.016 0.753; H 4.869 -1.064 -0.216; H 3.236 -1.663 -0.551; H 3.833 -0.226 -1.386; H 2.711 -1.517 1.978; H 2.956 0.018 2.817; H 4.354 -0.919 2.258"}}], "notes_on_the_results": {"doubts": ["Without the double hybrid the functionals' values of the reaction energy still span 66 kJ/mol, and no CCSD(T) decides between them."], "remarks": ["The dimer is bridged by 2 iPr-fmd."]}, "run_times": ["search over shapes, conformers and spins, with the learned potential OrbMol-v2, 2 runs (25 to 50 atoms): 86 to 1,421 s each on 4 vCPUs (AMD EPYC, Intel Xeon).", "PBE0-D3(BJ) relaxations and vibrations, in the DFT code (50 atoms): 108 s on one H200.", "single points in four functionals, with PBE0's charges and bond orders, in the DFT code (50 atoms): 467 s on 32 vCPUs (AMD EPYC).", "PBE0-D3(BJ) relaxations and vibrations, in the DFT code (25 atoms): 527 s on 8 vCPUs (AMD EPYC).", "single points in four functionals, with PBE0's charges and bond orders, in the DFT code (25 atoms): 969 s on 8 vCPUs (AMD EPYC)."]}